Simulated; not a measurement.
{"formula": "Sc3Ir2Ga9", "space_group": "Immm", "property": "Mössbauer parameters", "of": {"nucleus": "193Ir"}, "method": {"name": "r²SCAN", "program": "dft", "known_error": "These runs use's own PAW data, which differ from the ground state's."}, "notes": ["Spin–orbit coupling is left out, which can move the gradients at and beside Ir. In our tests it moved some heavy elements' by next to nothing, and Bi's in Bi₂Se₃ by over half."], "values": {"sites": {"Ir": {"isomer_shift_mm_per_s": -0.68, "quadrupole_splitting_mm_per_s": -1.55, "Vzz_1e21_V_per_m2": -9.1, "asymmetry": 0.8, "Vzz_axis": "along c"}}}, "structure": {"cell": {"a": 4.145, "b": 9.336, "c": 11.878}, "sites": [["Sc", "2a", 0, 0, 0], ["Sc", "4i", 0, 0, 0.2944], ["Ir", "4h", 0, 0.1684, 0.5], ["Ga", "2d", 0.5, 0, 0.5], ["Ga", "8l", 0, 0.2846, 0.1382], ["Ga", "8l", 0, 0.3676, 0.3496]], "relaxed_in": "r²SCAN", "starting_structure": "a calculated one from the Alexandria database"}, "ground_state": {"method": "r²SCAN", "program": "dft", "energy_above_hull_meV_per_atom": 51, "magnetic_order": "none"}, "notes_on_the_results": {"notes": ["The parameters are for atoms at rest. Velocities are for the γ ray of 73 keV. The splitting has the sign of eQVzz, for the ground level's tabulated quadrupole moment Q of +751 mb (Stone, IAEA, INDC(NDS)-0833, 2021).", "By Löwdin's projections in the DFT code, Ir's d orbitals hold 8.13 electrons, and dxy + dx²−y² − (dxz + dyz)/2 − dz² is +0.02, with z along the axis of Vzz. These counts move charge from anions to cations, so they compare only between sites with like neighbours, and to about 0.03 electron. A positive imbalance makes Vzz more positive, but uneven p orbitals, which aren't counted, often outweigh it.", "The isomer shift is against Ir metal, from the density at the nucleus by a straight line that is fitted to the measured shifts of 7 sites. So few sites make the known error itself unsure, and five of them are complex ions, which we calculated in salts of our own choice."]}, "run_times": {"this_property": ["r²SCAN single point with electric field gradients (14 atoms, 864 k-points): 66 s on 4 vCPUs (Intel Xeon).", "r²SCAN single point with electric field gradients on a coarser k-mesh as a check (14 atoms, 432 k-points): 95 s on 4 vCPUs (Intel Xeon).", "r²SCAN single point (14 atoms, 432 k-points): 11 s on 16 vCPUs (AMD EPYC).", "Together these used 14 vCPU-minutes."]}}